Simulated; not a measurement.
{"formula": "NbO2", "space_group": "P4_2/mnm", "property": "barrier to an atom's migration", "of": {"atom": "O", "mechanism": "vacancy", "path": "the easiest"}, "method": {"name": "a search for hops in the learned potential PET-MAD, which gave no path to be calculated in r²SCAN", "program": "UPET 0.3.1 and ASE 3.30", "known_error": "Nonmetals' vacancies in metals weren't tested against measurements, but plain r²SCAN missed 15 measured barriers of other vacancies by 0.12 eV on average."}, "notes": ["Within one search, any second potential only recalculates the energies, with no atom moved, and its figures aren't given here.", "The remaining notes are on the crystal's structure and ground state.", "A real form can lie above another if it is made at high pressure or temperature. DFT can also misrank two forms, as r²SCAN puts rutile above anatase, and hcp Co above bcc."], "structure": {"cell": {"a": 4.94, "c": 2.895}, "sites": [["Nb", "2a", 0, 0, 0], ["O", "4f", 0.2873, 0.2873, 0]], "relaxed_in": "r²SCAN", "starting_structure": "a calculated one from the Materials Project"}, "values": {"barrier_eV": null}, "ground_state": {"method": "r²SCAN", "program": "dft", "energy_above_hull_meV_per_atom": 51, "magnetic_order": "none"}, "notes_on_the_results": {"notes": ["No barrier is given, since the perfect crystal is unstable in the learned potential PET-MAD: relaxed from small random shifts, its atoms end up to 0.2 Å from their sites, and its energy falls by 14 meV per atom, which is too far for the search to follow hops between those sites. That rests on structures that the potential relaxed and DFT didn't.", "The remaining notes are on the crystal's structure and ground state.", "The crystal lies 51 meV per atom above another structure of this formula, one from the Materials Project in space group I4_1/a."]}, "run_times": {"this_property": ["The learned potential PET-MAD, relaxations and nudged elastic bands for a vacancy's hops, unfinished (47 atoms): 15 s on 16 vCPUs (Intel Xeon)."]}}